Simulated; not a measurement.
{"formula": "Mg3HgSe4", "space_group": "Pmn2_1", "property": "point defect", "of": {"defect": "Se vacancy", "site": ["Se", "2a", 0, 0.1767, 0.372]}, "method": {"name": "r²SCAN+rVV10 supercell at one k-point, searched from several starting structures in PBEsol, corrected for its size, and set against HSE06's band edges", "program": "VASP 6.6.1, with our DFT code for the band edges and the permittivity, and pydefect 0.10.1 for the correction", "known_error": "Seven anion vacancies' levels were 0.6 eV from measured ones on average; formation energies were 0.5 eV off for Schottky and Frenkel pairs, nearly all in halides, and a like calculation of neutral oxygen vacancies was 0.8 eV off."}, "notes": ["Charges from +2 to 0 were calculated, in a supercell of 48 atoms whose images lie 10.1 Å apart. There, at one mean-value k-point, away from Γ, VASP relaxed nine defect structures with PBEsol, and then, with r²SCAN+rVV10, the best at each charge that the defect held. A relaxation stops, often at its first step in the second functional, once it is predicted to gain under 4 meV more in the first or 8 meV in the second, and that gain is counted. One that runs out of steps may have up to 50 meV left. The size correction (after Kumagai and Oba) uses a static permittivity of 8.5 to 9.2 by axis. Of three sites it is on the one that is lowest at a charge of +2, by 0.00 and 0.33 eV in PBEsol. Its other charges were started only there, and on another site its levels may differ.", "The remaining notes are on the crystal's structure and ground state.", "The gap in r²SCAN+rVV10 is typically 20 to 30% too narrow, by our tests."], "caution": "Some of these results are doubtful; see the notes after them.", "values": {"host_band_gap_eV": 2.57, "stable_charges": [2, 0], "further_charges_may_be_stable": true, "transition_levels": [{"charges": "+2/0", "above_valence_band_eV": 1.22, "below_conduction_band_eV": 1.35}], "formation_energy_with_fermi_level_at_valence_band_top_eV": {"+2": -0.2, "0": 2.25}, "formation_energy_with_fermi_level_in_mid_gap_eV": 2.25, "growth_for_these_energies": {"favours_the_defect": "most", "chemical_potentials_from_elements_at_0_K_eV": {"Se": -0.51}, "in_equilibrium_with": ["the phases into which the crystal would decompose, in its place", "elemental Hg", "solid HgSe from the Materials Project"]}, "opposite_growth": {"chemical_potentials_from_elements_at_0_K_eV": {"Se": -0.07}, "in_equilibrium_with": ["the phases into which the crystal would decompose, in its place", "solid MgSe from the Materials Project", "solid MgSe₂ from the Materials Project"], "adds_to_formation_energy_eV": 0.44}}, "structure": {"cell": {"a": 8.466, "b": 7.33, "c": 6.896}, "sites": [["Mg", "2a", 0, 0.1674, 0], ["Mg", "4b", 0.2496, 0.3337, 0.4996], ["Hg", "2a", 0, 0.833, 0.5028], ["Se", "2a", 0, 0.1767, 0.372], ["Se", "2a", 0, 0.8342, 0.8905], ["Se", "4b", 0.2425, 0.3378, 0.8718]], "relaxed_in": "r²SCAN+rVV10", "starting_structure": "a calculated one from the Alexandria database"}, "ground_state": {"method": "r²SCAN+rVV10", "program": "our DFT code", "energy_above_hull_meV_per_atom": 30, "magnetic_order": "none"}, "notes_on_the_results": {"notes": ["Aligned by the mean electrostatic potential, HSE06's valence-band top lies 0.31 eV below r²SCAN+rVV10's, and its conduction-band bottom 0.17 eV above r²SCAN+rVV10's, whose gap is 2.09 eV with the supercell's settings. These values leave out spin–orbit coupling, which narrows the ground state's gap by 0.10 eV. Unless it is said below, a deep level stays put while those edges move, so its depth changes by that edge's shift.", "The level (+2/0) takes more than one electron at once (negative U), and there the charge +1 lies 0.27 eV higher with its electron self-trapped (and its self-interaction taken out).", "At a charge of +2, one Mg atom nearby moves 1.3 Å away from the site, and then has 4 Se at 2.51 to 2.83 Å. At a charge of 0, one Hg atom nearby moves 1.3 Å towards the site, and then has 3 Se at 3.09 to 3.16 Å and 3 Mg at 3.11 to 3.42 Å.", "These energies put the crystal 30 meV per atom above its competing phases of other formulas, which is within the functional's error, so it is taken as level with them, which narrows the chemical potentials' range or fixes them.", "The following capture's numbers are only for information, and aren't settled, since one of its two states is never stable. At a charge of +1 the defect can capture a hole from the valence-band top, which frees 1.49 eV. The atoms then move, by 16.9 amu^½ Å in mass-weighted distance, and give 1.28 eV to phonons, so the emission peaks at 0.21 eV. Of that relaxation, 0.11 eV is the correction for the cell's size, mostly for the ions' polarisation beyond it. The motion and its forces are only those within the cell. By the forces that set off that motion, the phonons' mean energy is 12 meV, and so the Huang–Rhys factor is 103. That makes the band 0.30 eV wide at half its height in the cold, and 0.61 eV at 300 K. The two states' parabolas cross 0.01 eV up, which is the classical barrier to capture without light. Any error in HSE06's gap passes into these energies. This capture is at the level (+2/+1), 1.49 eV above the valence-band top and 1.08 eV below the conduction-band bottom. That isn't among the levels above, since the state at a charge of +1 misses being stable by 0.27 eV where it comes nearest. In that state the electron traps itself. 41% of its orbital is on one Hg, with 42% in all on three Se nearby. The Hg's 3 bonds to Se, of 2.58 to 2.60 Å, lengthen by between 0.20 and 0.23 Å. The Hg moves 1.10 Å relative to those neighbours.", "No run was made at a negative charge, since the search stops where PBEsol shows no level of the defect's own for more electrons, so such a state isn't ruled out.", "With the Fermi level at the valence-band top, the formation energy is 1.29 eV at a charge of +1. By these runs that charge is never stable.", "With the Fermi level less than 0.10 eV above the valence-band top its energy is below zero, so it would form until it had pushed the Fermi level back.", "Only the nearest neighbours are listed, so longer bonds may be left out. HSE06 often makes so wide a gap too narrow, by a few tenths of an eV or, in the widest, by over 2 eV, so levels may lie further from one edge or both than is given, and one just inside the true gap may be missed. The edges' error also passes into the formation energies of charged states, and of those with a shallow or localised carrier."]}, "run_times": {"this_property": ["Our DFT code, r²SCAN single point, 2 runs (16 atoms): 12 s (24 k-points) and 42 s (96 k-points) on 4 vCPUs (AMD EPYC).", "Our DFT code, r²SCAN single point with band energies (16 atoms, 24 k-points, bands at 54 k-points): 20 s on 16 vCPUs (AMD EPYC).", "Our DFT code, r²SCAN single point with band energies, 2 runs (16 atoms): 24 s (24 k-points, bands at 9 k-points) and 34 s (54 k-points, bands at 4 k-points) on 4 vCPUs (AMD EPYC).", "Our DFT code, HSE06 single point with band energies (16 atoms, 36 k-points, bands at 1 k-point): 3.1 min on 16 vCPUs (AMD EPYC).", "Our DFT code, r²SCAN DFPT Γ-point phonons, permittivity and Born charges with their ground state (16 atoms, 36 k-points, further k-points of its own for the field's response): 2.1 min on 16 vCPUs (AMD EPYC).", "pydefect, finite-size charge corrections, 11 runs: 2 to 3 s each on 4 vCPUs, summing to 28 s.", "Its runs, timed or not, include those on the perfect crystal, and any on an element, but not those behind its hull of competing phases."]}}